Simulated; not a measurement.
{"formula": "AgHgAsS3", "space_group": "Cc", "property": "orbital make-up of the electronic states", "method": {"name": "r²SCAN, with Löwdin's projections of the states", "program": "our DFT code", "known_error": "In our tests on 61 crystals, our DFT code and VASP agreed within 0.05 eV on a centre and 1 point on a share nine times in ten, but another choice of orbitals often changes a share by 10 to 60% of itself, and typically moves a centre by 0.1 eV, or by 0.3 for an early metal's d and 0.7 for a metal's p."}, "notes": ["Our DFT code projects the states on free atoms' orbitals, made orthogonal by Löwdin's method, and our own script averages over energy, so counts and shares are approximate.", "A shell's centre is the mean energy of the middle 80% of its filled states, over all its element's atoms, and its marks are the means around their 10% and 90% points. Its count includes its share of the bonds, so a formally empty shell has one too.", "Energies are from the valence-band top, and states are counted down to −12 eV, or −17 for Hg 5d, As 4s, As 4p and S 3p. A shell may have gaps between its marks, so its centre is a mean and needn't be a level. Weight in a distant band can pull a mark far out, and the centre too.", "The shares of the highest filled and the lowest empty state are means over any states that are degenerate with them. Those within 0.3 eV can differ, since a flatter band nearby can outweigh that state.", "These states are calculated without spin–orbit coupling, which would split Hg 5d.", "The remaining notes are on the crystal's structure and ground state.", "r²SCAN puts Cu's and Ag's filled d levels too high, so such a compound's gap is typically 0.6 to 1.1 eV too narrow, and can close."], "caution": "Some of these results are doubtful; see the notes after them.", "values": {"filled_shells": {"Ag 4d": {"electrons_per_atom": 9.8, "centre_eV": -2.9, "lower_mark_eV": -4.1, "upper_mark_eV": -1.3}, "Hg 5d": {"electrons_per_atom": 9.9, "centre_eV": -6.54, "lower_mark_eV": -7.0, "upper_mark_eV": -5.2}, "As 4s": {"electrons_per_atom": 1.8, "centre_eV": -10.31, "lower_mark_eV": -14.8, "upper_mark_eV": -2.1}, "As 4p": {"electrons_per_atom": 2.7, "centre_eV": null, "lower_mark_eV": null, "upper_mark_eV": -1.1}, "S 3p": {"electrons_per_atom": 4.7, "centre_eV": -2.77, "lower_mark_eV": -6.2, "upper_mark_eV": -0.5}}, "shares_within_0.3_eV_of_the_valence_band_top_percent": {"S 3p": 66, "Ag 4d": 19, "As 4p": 6, "As 4s": 3, "Hg 5d": 2, "the rest": 5}, "shares_within_0.3_eV_of_the_conduction_band_bottom_percent": {"S 3p": 32, "As 4p": 12, "Hg 5d": 2, "Ag 4d": 2, "As 4s": 1, "the rest": 52}, "shares_of_the_highest_filled_state_percent": {"S 3p": 63, "Ag 4d": 16, "As 4p": 9, "As 4s": 4, "Hg 5d": 2, "the rest": 5}, "shares_of_the_lowest_empty_state_percent": {"S 3p": 29, "As 4p": 14, "Ag 4d": 3, "Hg 5d": 2, "the rest": 51}}, "structure": {"cell": {"a": 6.701, "b": 11.339, "c": 7.848, "beta": 114.13}, "sites": [["Ag", "4a", 0, 0.0195, 0], ["Hg", "4a", 0.0231, 0.3189, 0.5332], ["As", "4a", 0.0278, 0.3528, 0.0485], ["S", "4a", 0.3953, 0.375, 0.1936], ["S", "4a", 0.4268, 0.0093, 0.1742], ["S", "4a", 0.469, 0.2855, 0.7377]], "relaxed_in": "r²SCAN", "starting_structure": "a measured one from the Crystallography Open Database"}, "ground_state": {"method": "r²SCAN", "program": "our DFT code", "energy_above_hull_meV_per_atom": 4, "magnetic_order": "none"}, "notes_on_the_results": {"notes": ["Part of As 4p lies far down, among the s bands, which pull its lower mark down to −12.5 eV, and can pull its centre too, which comes out at −4.61 eV, so neither is given as a value.", "The rest of the states lies in shells that aren't named, such as most elements' outer s, or in no orbital, as between the atoms. At the conduction-band bottom it is so large that the named shells are a poor description. Most metals' empty p shells aren't projected on, so their neighbours' counts and shares take in part of that weight."]}, "run_times": {"this_property": ["Our DFT code, r²SCAN single point with density of states (12 atoms, 100 k-points, 968-point k-mesh for the density of states): 61 s on 16 vCPUs (AMD EPYC)."]}}